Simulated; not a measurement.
{"defect": "a vacancy of O", "place": "2.8 Å into the orthorhombic Hf₀.₅Zr₀.₅O₂ from interface 2, orthorhombic Hf₀.₅Zr₀.₅O₂(100) over amorphous Al₂O₃", "stack": "orthorhombic Hf₀.₅Zr₀.₅O₂(100) on amorphous Al₂O₃", "series": ["the O vacancy in a stack of orthorhombic Hf₀.₅Zr₀.₅O₂(100) on amorphous Al₂O₃, by its depth at interface 2, orthorhombic Hf₀.₅Zr₀.₅O₂(100) over amorphous Al₂O₃"], "model": "The clean cell has 285 atoms and is 11.3 × 11.3 Å in the plane. It repeats 13 Å of orthorhombic Hf₀.₅Zr₀.₅O₂ and 11 Å of amorphous Al₂O₃, with no vacuum. The periodic stack has 13 Å of orthorhombic Hf₀.₅Zr₀.₅O₂(100), at its own lattice, and 11 Å of amorphous Al₂O₃, with two abrupt interfaces and no hydrogen. The crystal's longest axis is normal to the interfaces, so it is polarised along them, and not across them. The glass was melted and quenched between the crystal's faces, with springs to keep the crystal whole, on the learned potential NEP89, and then annealed on the learned potential PET-MAD, while a restraint kept the layers from polarising along the normal. This one was chosen from 8 that r²SCAN relaxed, by their energies, gaps, built-in fields and odd coordinations. It was made with Hf, of which Zr then replaced half, in an ordered pattern. r²SCAN aged it by keeping whichever of 322 local disturbances lowered it, and relaxed its atoms and its period. The disorder of so small a cell leaves a built-in field of about 0.3 V/nm in the orthorhombic Hf₀.₅Zr₀.₅O₂, in r²SCAN. It is one model of many possible local structures.", "method": "Plane-wave PAW DFT in our DFT code, with waves that fade out about a cutoff of 510 eV and end at 561, the one k-point (¼, ¼, ¼) and 0.01 eV of Gaussian smearing. The meta-GGA r²SCAN and the screened hybrid HSE06 each relaxed all the atoms, at a fixed lattice. The learned potential PET-MAD, which knows no charge, relaxed 40 starts near this site and proposed 8 forms. Rough neutral single points, and then the relaxed states' orbitals, suggested which charges could be stable with the Fermi level between about 0.0 and 5.8 eV on HSE06's scale below. No charge past ±4 was tried, nor past ±2 in a cell that differs from the clean one only by an O atom or an added H. r²SCAN relaxed the likeliest forms, and some that were built by rule, with the charge +2, +1, 0, −1 or −2. In each charge that it held, it also relaxed any new form among the lowest two that another learned potential found from those forms and 32 or more distortions. That search had two rounds, whose starts and forms are counted together, repeats included. The second had more and other distortions, and handed up to twice as many forms to r²SCAN. HSE06 relaxed the lowest of them and further starts, with the charge +2, +1, 0, −1 or −2. Each charge's lowest state was then solved again, in every functional, with a free spin and a search for lower electronic states. A charge counts only if it stays at the defect. Its periodic images are removed by this study's own solution of Komsa and Pasquarello's model, with a Gaussian charge and a fitted dipole between layers of calculated permittivity, lined up at the far atoms. As a check, HSE06 relaxed each state again in a cell of twice the area, without that search. A layer's band edges are calculated apart, in the same functional on a k-mesh, and lined up by the potential at its inner atoms. They are the bulk material's, and lack a thin layer's confinement, though a monolayer's are those of the lone sheet. A crystal's have r²SCAN's shift from spin–orbit coupling, which nothing else has, and a glass's lie in the tails of its bands. No energy has vibrations or temperature.", "known_errors": "Against 10 measured levels of dangling bonds at Si and SiC under SiO₂, HSE06 was 0.58 eV off on average (28% of the gap). That failed our check, as it did no better between like cases than predicting no change. On Si its +1/0 levels were on average 0.31 eV too low (28%), and its 0/−1 levels 0.13 eV too high (12%). On SiC those of a C adatom over a second-layer C, which may not be the measured centre, were 2.01 eV too high (62%). Against 46 measured levels of main-group defects in bulk crystals, placed in the middle of such stacks' channels, HSE06 gave a value for 43, and was 0.13 eV off on average (7% of the gap). That missed our marks, but beat predicting no change between like cases. Against 24 measured levels of transition metals placed likewise, HSE06 was 0.18 eV off on average (13% of the gap). That passed our check. Against 9 measured levels in insulators, which are less surely assigned, HSE06 gave a value for 7, and was 0.54 eV off on average (8% of the insulator's calculated gap), mostly too low. That missed our marks, but beat predicting no change between like cases. Against 36 measured valence offsets at insulators, HSE06 was 0.73 eV off on average (36% of their size), mostly too low. That missed our marks, but beat predicting no change between like cases. HSE06's isotropic hyperfine couplings were a median of 22% from 9 measured ones. That missed our marks, but beat predicting no change between like cases. A 4×4 k-mesh moved r²SCAN's formation energies of seven defects by up to 0.03 eV (about 1%) in a stack on Si that is 12 Å wide, and a Si vacancy's by 0.18 eV (about 5%) in one of 11 Å. The search for forms had one round unless the method says two, and it can miss a lower one, above all in a glass. After one round, a harder search put some charge over 0.1 eV lower in r²SCAN in 18 of 70 random defects, by 0.55 eV on average (19% of those formation energies) and up to 1.3. After two, a third round did so in 8 of 50 others, by 0.47 eV on average (23% of those formation energies) and up to 1.0. A state with fewer than two unpaired electrons had our DFT code's light search for lower electronic states, and its standard one lowered none of 180 such states. In 139 defects, VASP's r²SCAN levels on the same structures differed by 0.02 eV on average (0.8% of the first layer's HSE06 gap).", "notes": ["In HSE06 the valence band of amorphous Al₂O₃ reaches into the gap of orthorhombic Hf₀.₅Zr₀.₅O₂, to 0.53 eV, so a level or a Fermi level under that lies in that band."], "conventions": "Edges, levels and orbitals count from each functional's own valence edge of orthorhombic Hf₀.₅Zr₀.₅O₂, where that layer comes nearest to the defect. A formation energy has the Fermi level there, and exchanges atoms with O₂ molecules. Atoms keep their numbers in the clean stack. The near atoms' places count from the defect's centre, with z across the layers. Each is at its periodic image nearest that, so a bond may cross the cell's edge. An IAO charge is an atom's charge in our DFT code's intrinsic atomic orbitals. A distortion includes any shift of whole layers against each other, which so small a cell can exaggerate.", "the_site_in_the_clean_stack_in_HSE06": {"atoms": [{"atom": "O105", "bonds_angstrom": ["Hf 2.079", "Zr 2.103", "Hf 2.220", "Zr 2.440"], "bond_angles_degrees": [98.7, 104.0, 105.3, 108.7, 111.8, 126.0], "iao_charge": -0.78}], "distances_between_its_neighbours_angstrom": [3.44, 3.46, 3.5, 3.54, 3.59, 4.03]}, "band_edges_eV": {"HSE06": {"orthorhombic Hf₀.₅Zr₀.₅O₂": {"valence": 0.0, "conduction": 5.57}, "amorphous Al₂O₃": {"valence": 0.53, "conduction": 5.97}}, "HISS": {"orthorhombic Hf₀.₅Zr₀.₅O₂": {"valence": 0.0, "conduction": 6.44}, "amorphous Al₂O₃": {"valence": 0.53, "conduction": 7.04}}, "TASK": {"orthorhombic Hf₀.₅Zr₀.₅O₂": {"valence": 0.0, "conduction": 5.2}, "amorphous Al₂O₃": {"valence": 0.62, "conduction": 6.74}}, "r²SCAN": {"orthorhombic Hf₀.₅Zr₀.₅O₂": {"valence": 0.0, "conduction": 4.45}, "amorphous Al₂O₃": {"valence": 0.61, "conduction": 4.98}}, "G₀W₀ from HSE06, in the bulk crystal, on HSE06's scale, with no like correction to the defect's levels": {"known_error": "G₀W₀'s edges aren't shown to be better than the hybrids'. It has no vertex terms or vibrations, its gap of Si is 1.41 eV, or 26% over the 1.12 measured at room temperature, and a start from r²SCAN made seven crystals' gaps 6 to 15% narrower.", "orthorhombic Hf₀.₅Zr₀.₅O₂": {"valence": -0.77, "conduction": 5.62}}}, "lowest held charges as the Fermi level rises through the gap of orthorhombic Hf₀.₅Zr₀.₅O₂": {"HSE06": ["+2", "+1", "0", "−1", "−2"], "HISS": ["+2", "+1", "0", "−1", "−2"], "TASK": ["+2", "+1", "0", "−1", "−2"], "r²SCAN": ["+2", "+1", "0", "−1"]}, "charge_transition_levels": [{"charges": "+2/+1", "eV": {"HSE06": 3.81, "HISS": 4.44, "TASK": 3.37, "r²SCAN": 3.01}, "against orthorhombic Hf₀.₅Zr₀.₅O₂": {"in the gap": ["HSE06", "HISS", "TASK", "r²SCAN"]}, "in_HSE06": {"both_charges_can_be_the_lowest": true, "mass_weighted_distortion_angstrom_root_u": 5.0, "note": "The two charges differ in their bonds, so the distortion and any relaxation energy include that rebonding, which may have a barrier.", "from the edges of orthorhombic Hf₀.₅Zr₀.₅O₂, eV": {"over_valence": 3.81, "under_conduction": 1.75}, "from the edges of amorphous Al₂O₃, eV": {"over_valence": 3.28, "under_conduction": 2.16}, "at the fixed atoms of charge +2": {"vertical_level_eV": 5.2, "relaxation_energy_eV": 1.38}, "at the fixed atoms of charge +1": {"vertical_level_eV": 2.34, "relaxation_energy_eV": 1.47}, "eV in a cell of twice the area": 3.84}}, {"charges": "+1/0", "eV": {"HSE06": 3.91, "HISS": 4.58, "TASK": 3.56, "r²SCAN": 3.17}, "against orthorhombic Hf₀.₅Zr₀.₅O₂": {"in the gap": ["HSE06", "HISS", "TASK", "r²SCAN"]}, "in_HSE06": {"both_charges_can_be_the_lowest": true, "mass_weighted_distortion_angstrom_root_u": 3.0, "from the edges of orthorhombic Hf₀.₅Zr₀.₅O₂, eV": {"over_valence": 3.91, "under_conduction": 1.66}, "from the edges of amorphous Al₂O₃, eV": {"over_valence": 3.38, "under_conduction": 2.06}, "at the fixed atoms of charge +1": {"vertical_level_eV": 4.9, "relaxation_energy_eV": 0.99}, "at the fixed atoms of charge 0": {"vertical_level_eV": 2.87, "relaxation_energy_eV": 1.04}, "eV in a cell of twice the area": 3.92}}, {"charges": "0/−1", "eV": {"HSE06": 5.17, "HISS": 5.92, "TASK": 4.78, "r²SCAN": 4.31}, "against orthorhombic Hf₀.₅Zr₀.₅O₂": {"in the gap": ["HSE06", "HISS", "TASK", "r²SCAN"]}, "in_HSE06": {"both_charges_can_be_the_lowest": true, "mass_weighted_distortion_angstrom_root_u": 2.4, "from the edges of orthorhombic Hf₀.₅Zr₀.₅O₂, eV": {"over_valence": 5.17, "under_conduction": 0.4}, "from the edges of amorphous Al₂O₃, eV": {"over_valence": 4.63, "under_conduction": 0.8}, "at the fixed atoms of charge 0": {"vertical_level_eV": 5.68}, "at the fixed atoms of charge −1": {"vertical_level_eV": 4.35, "relaxation_energy_eV": 0.82}, "eV in a cell of twice the area": 5.15}}, {"charges": "−1/−2", "eV": {"HSE06": 5.45, "HISS": 6.25, "TASK": 5.08, "r²SCAN": 4.62}, "against orthorhombic Hf₀.₅Zr₀.₅O₂": {"in the gap": ["HSE06", "HISS", "TASK"], "over the conduction edge": ["r²SCAN"]}, "in_HSE06": {"both_charges_can_be_the_lowest": true, "mass_weighted_distortion_angstrom_root_u": 2.3, "from the edges of orthorhombic Hf₀.₅Zr₀.₅O₂, eV": {"over_valence": 5.45, "under_conduction": 0.11}, "from the edges of amorphous Al₂O₃, eV": {"over_valence": 4.92}, "at the fixed atoms of charge −2": {"vertical_level_eV": 4.71, "relaxation_energy_eV": 0.75}, "eV in a cell of twice the area": 5.42}}], "U = E(q+1) + E(q−1) − 2E(q), in eV, by q": {"+1": {"HSE06": 0.1, "HISS": 0.14, "TASK": 0.19, "r²SCAN": 0.16}, "0": {"HSE06": 1.25, "HISS": 1.34, "TASK": 1.23, "r²SCAN": 1.14}, "−1": {"HSE06": 0.29, "HISS": 0.33, "TASK": 0.3, "r²SCAN": 0.31}}, "charge_states": [{"charge": "+2", "formation_energy_eV": {"HSE06": -1.69, "HISS": -2.54, "r²SCAN": 0.09}, "in_HSE06": {"net_spin_moment_mu_B": 0, "atoms": [{"atom": "Hf19", "bonds_angstrom": {"O92": 2.012, "O56": 2.016, "O87": 2.066, "O73": 2.099, "O111": 2.166, "O64": 2.22}, "iao_charge": 1.53, "iao_charge_in_the_clean_stack": 1.53}, {"atom": "Zr15", "bonds_angstrom": {"O88": 1.981, "O97": 2.017, "O71": 2.054, "O123": 2.122, "O118": 2.292, "O64": 2.353, "O54": 2.479}, "iao_charge": 1.6, "iao_charge_in_the_clean_stack": 1.62}, {"atom": "Hf10", "bonds_angstrom": {"O136": 1.996, "O123": 2.072, "O111": 2.085, "O216": 2.106, "O240": 2.109, "O98": 2.317}, "iao_charge": 1.58, "iao_charge_in_the_clean_stack": 1.59}, {"atom": "Zr4", "bonds_angstrom": {"O126": 2.0, "O273": 2.008, "O118": 2.082, "O216": 2.096, "O225": 2.24, "O281": 2.466, "O93": 2.716}, "iao_charge": 1.64, "iao_charge_in_the_clean_stack": 1.66}], "distances_across_the_defect_angstrom": {"Hf10–Zr4": 3.8, "Hf19–Hf10": 3.82, "Zr15–Hf10": 3.86, "Hf19–Zr15": 3.95, "Zr15–Zr4": 4.06, "Hf19–Zr4": 4.31}, "new_bonds_angstrom": {"Zr15–O54": 2.48}, "largest_move_of_a_host_atom_angstrom": {"within 5 Å": 0.44, "beyond": 0.1}, "localised_orbitals": [{"eV": 4.95, "spin": "both", "filling": 0.0, "share_on_the_near_atoms": 0.69, "largest_shares": {"Zr15": 0.2, "Hf19": 0.11, "O64": 0.06, "O123": 0.06}}], "included_correction_for_periodic_images_eV": 0.18, "near_atoms_angstrom": {"O111": [1.01, 1.91, -0.27], "Hf19": [1.56, 0.71, 1.45], "O123": [-2.12, 0.58, -0.54], "Hf10": [-0.67, 1.72, -1.49], "O118": [-1.17, -2.06, -0.24], "O216": [-0.19, -0.07, -2.49], "O64": [-0.33, 0.19, 2.48], "Zr15": [-2.16, -0.6, 1.22], "Zr4": [0.31, -1.95, -1.71], "O126": [2.08, -1.44, -0.93], "O87": [1.53, -1.33, 1.79], "O98": [-1.29, 3.11, 0.25], "O92": [3.31, 0.57, 0.47], "O73": [0.83, 2.46, 2.35], "O71": [-1.45, -2.14, 2.39], "O88": [-2.97, 1.06, 1.92], "O240": [0.78, 2.42, -2.84], "O93": [0.96, -3.73, 0.24], "O97": [-3.63, -1.71, 0.41], "O281": [-1.77, -2.35, -2.97], "O56": [2.73, 0.92, 3.07], "O136": [-1.85, 3.12, -2.28], "O225": [1.07, -1.85, -3.81], "O273": [0.08, -3.86, -2.28], "O54": [-3.88, -1.24, 2.89]}}, "change of HSE06's formation energy in a cell of twice the area, eV": -0.04}, {"charge": "+1", "formation_energy_eV": {"HSE06": 2.13, "HISS": 1.9, "r²SCAN": 3.11}, "in_HSE06": {"net_spin_moment_mu_B": 1, "atoms": [{"atom": "Hf19", "bonds_angstrom": {"O92": 2.021, "O56": 2.078, "O87": 2.096, "O73": 2.107, "O111": 2.184, "O64": 2.24}, "iao_charge": 1.42, "iao_charge_in_the_clean_stack": 1.53}, {"atom": "Zr15", "bonds_angstrom": {"O88": 2.008, "O123": 2.1, "O71": 2.102, "O97": 2.137, "O118": 2.24, "O64": 2.246}, "iao_charge": 1.44, "iao_charge_in_the_clean_stack": 1.62}, {"atom": "Hf10", "bonds_angstrom": {"O136": 2.019, "O123": 2.078, "O111": 2.098, "O216": 2.114, "O240": 2.115, "O98": 2.266}, "iao_charge": 1.5, "iao_charge_in_the_clean_stack": 1.59}, {"atom": "Zr4", "bonds_angstrom": {"O126": 1.993, "O273": 2.028, "O118": 2.064, "O216": 2.084, "O225": 2.249, "O281": 2.48, "O93": 2.813}, "iao_charge": 1.61, "iao_charge_in_the_clean_stack": 1.66}], "distances_across_the_defect_angstrom": {"Hf19–Zr15": 3.56, "Zr15–Hf10": 3.57, "Hf19–Hf10": 3.65, "Hf10–Zr4": 3.74, "Zr15–Zr4": 3.79, "Hf19–Zr4": 4.2}, "largest_move_of_a_host_atom_angstrom": {"within 5 Å": 0.19, "beyond": 0.08}, "hirshfeld_spins": {"Zr15": 0.32, "Hf19": 0.21, "Hf10": 0.13, "Zr4": 0.06}, "hyperfine_couplings_MHz": [{"atom": "Hf19", "isotope": "Hf-177", "isotropic": 76.7, "principal_values": [65.3, 69.6, 95.1]}, {"atom": "Zr15", "isotope": "Zr-91", "isotropic": -58.9, "principal_values": [-80.7, -52.9, -43.0]}, {"atom": "O123", "isotope": "O-17", "isotropic": -8.6, "principal_values": [-18.6, -3.7, -3.5]}, {"atom": "O64", "isotope": "O-17", "isotropic": -10.2, "principal_values": [-17.1, -6.9, -6.5]}], "localised_orbitals": [{"eV": 2.74, "spin": "up", "filling": 1.0, "share_on_the_near_atoms": 0.89, "largest_shares": {"Zr15": 0.26, "Hf19": 0.17, "Hf10": 0.08, "O123": 0.07}}, {"eV": 4.68, "spin": "down", "filling": 0.0, "share_on_the_near_atoms": 0.84, "largest_shares": {"Zr15": 0.23, "Hf19": 0.15, "Hf10": 0.1, "O123": 0.06}}, {"eV": 5.45, "spin": "up", "filling": 0.0, "share_on_the_near_atoms": 0.36, "largest_shares": {"Zr15": 0.14, "Zr21": 0.05, "Zr13": 0.03, "Zr24": 0.03}}], "included_correction_for_periodic_images_eV": 0.05, "near_atoms_angstrom": {"Hf19": [1.49, 0.7, 1.38], "Zr15": [-1.85, -0.49, 1.08], "Hf10": [-0.61, 1.72, -1.42], "O111": [1.11, 2.07, -0.27], "O123": [-2.2, 0.61, -0.67], "O118": [-1.16, -2.13, -0.27], "O216": [-0.18, -0.03, -2.52], "Zr4": [0.31, -1.89, -1.7], "O64": [-0.32, 0.17, 2.59], "O87": [1.51, -1.35, 1.8], "O126": [2.1, -1.47, -0.93], "O98": [-1.26, 3.04, 0.3], "O92": [3.28, 0.57, 0.46], "O73": [0.8, 2.44, 2.34], "O71": [-1.48, -2.11, 2.37], "O88": [-2.95, 0.98, 1.89], "O240": [0.79, 2.44, -2.84], "O93": [0.97, -3.77, 0.29], "O97": [-3.54, -1.63, 0.45], "O281": [-1.78, -2.32, -2.96], "O56": [2.69, 0.9, 3.06], "O136": [-1.82, 3.1, -2.27], "O225": [1.08, -1.83, -3.82], "O273": [0.1, -3.82, -2.27]}}, "change of HSE06's formation energy in a cell of twice the area, eV": -0.01}, {"charge": "0", "formation_energy_eV": {"HSE06": 6.04, "HISS": 6.48, "r²SCAN": 6.28}, "in_HSE06": {"net_spin_moment_mu_B": 0, "atoms": [{"atom": "Hf19", "bonds_angstrom": {"O92": 2.039, "O73": 2.116, "O87": 2.13, "O111": 2.161, "O56": 2.183, "O64": 2.229}, "iao_charge": 1.33, "iao_charge_in_the_clean_stack": 1.53}, {"atom": "Zr15", "bonds_angstrom": {"O88": 2.044, "O123": 2.096, "O71": 2.136, "O97": 2.228, "O64": 2.229, "O118": 2.234}, "iao_charge": 1.32, "iao_charge_in_the_clean_stack": 1.62}, {"atom": "Hf10", "bonds_angstrom": {"O136": 2.082, "O123": 2.086, "O216": 2.096, "O111": 2.1, "O240": 2.148, "O98": 2.272}, "iao_charge": 1.4, "iao_charge_in_the_clean_stack": 1.59}, {"atom": "Zr4", "bonds_angstrom": {"O126": 1.99, "O118": 2.061, "O216": 2.067, "O273": 2.074, "O225": 2.294, "O281": 2.51}, "iao_charge": 1.55, "iao_charge_in_the_clean_stack": 1.66}], "distances_across_the_defect_angstrom": {"Hf19–Zr15": 3.38, "Zr15–Hf10": 3.4, "Hf19–Hf10": 3.46, "Hf10–Zr4": 3.59, "Zr15–Zr4": 3.64, "Hf19–Zr4": 4.04}, "largest_move_of_a_host_atom_angstrom": {"within 5 Å": 0.1, "beyond": 0.04}, "localised_orbitals": [{"eV": 3.19, "spin": "both", "filling": 1.0, "share_on_the_near_atoms": 0.9, "largest_shares": {"Zr15": 0.25, "Hf19": 0.19, "Hf10": 0.13, "Zr4": 0.06}}, {"eV": 5.56, "spin": "both", "filling": 0.0, "share_on_the_near_atoms": 0.44, "largest_shares": {"Zr15": 0.14, "Hf10": 0.05, "Hf19": 0.05, "Zr21": 0.04}}], "included_correction_for_periodic_images_eV": 0.0, "near_atoms_angstrom": {"Hf19": [1.41, 0.7, 1.31], "Zr15": [-1.75, -0.46, 1.03], "Hf10": [-0.58, 1.66, -1.35], "O123": [-2.25, 0.6, -0.71], "O111": [1.15, 2.16, -0.26], "Zr4": [0.29, -1.81, -1.66], "O118": [-1.18, -2.18, -0.27], "O216": [-0.21, -0.01, -2.56], "O64": [-0.32, 0.16, 2.62], "O87": [1.51, -1.37, 1.81], "O126": [2.12, -1.52, -0.94], "O98": [-1.27, 3.05, 0.3], "O92": [3.25, 0.57, 0.45], "O73": [0.78, 2.44, 2.34], "O71": [-1.48, -2.1, 2.36], "O88": [-2.92, 0.98, 1.9], "O240": [0.79, 2.44, -2.82], "O97": [-3.56, -1.62, 0.42], "O281": [-1.81, -2.3, -2.95], "O56": [2.69, 0.9, 3.06], "O136": [-1.83, 3.06, -2.26], "O225": [1.08, -1.81, -3.81], "O273": [0.1, -3.78, -2.25]}}, "change of HSE06's formation energy in a cell of twice the area, eV": 0.0}, {"charge": "−1", "formation_energy_eV": {"HSE06": 11.2, "HISS": 12.41, "r²SCAN": 10.59}, "in_HSE06": {"net_spin_moment_mu_B": 1, "atoms": [{"atom": "Hf19", "bonds_angstrom": {"O92": 2.065, "O73": 2.129, "O111": 2.156, "O87": 2.157, "O64": 2.195, "O56": 2.246}, "iao_charge": 1.26, "iao_charge_in_the_clean_stack": 1.53}, {"atom": "Zr15", "bonds_angstrom": {"O123": 2.088, "O88": 2.112, "O71": 2.188, "O118": 2.22, "O64": 2.259, "O97": 2.298}, "iao_charge": 1.16, "iao_charge_in_the_clean_stack": 1.62}, {"atom": "Hf10", "bonds_angstrom": {"O123": 2.066, "O216": 2.098, "O111": 2.104, "O136": 2.114, "O240": 2.191, "O98": 2.307}, "iao_charge": 1.32, "iao_charge_in_the_clean_stack": 1.59}, {"atom": "Zr4", "bonds_angstrom": {"O126": 1.994, "O216": 2.065, "O118": 2.072, "O273": 2.116, "O225": 2.336, "O281": 2.539}, "iao_charge": 1.48, "iao_charge_in_the_clean_stack": 1.66}], "distances_across_the_defect_angstrom": {"Hf19–Zr15": 3.25, "Zr15–Hf10": 3.28, "Hf19–Hf10": 3.36, "Zr15–Zr4": 3.51, "Hf10–Zr4": 3.52, "Hf19–Zr4": 3.95}, "largest_move_of_a_host_atom_angstrom": {"within 5 Å": 0.17, "beyond": 0.15}, "hirshfeld_spins": {"Zr15": 0.33, "Hf10": 0.14, "Hf19": 0.12, "Zr4": 0.1}, "hyperfine_couplings_MHz": [{"atom": "Zr15", "isotope": "Zr-91", "isotropic": 37.7, "principal_values": [14.2, 44.5, 54.5]}, {"atom": "Hf19", "isotope": "Hf-177", "isotropic": -24.5, "principal_values": [-28.6, -27.5, -17.2]}, {"atom": "O98", "isotope": "O-17", "isotropic": -16.0, "principal_values": [-20.9, -13.6, -13.5]}, {"atom": "Zr4", "isotope": "Zr-91", "isotropic": -6.1, "principal_values": [-13.6, -5.7, 1.2]}], "localised_orbitals": [{"eV": 3.03, "spin": "up", "filling": 1.0, "share_on_the_near_atoms": 0.9, "largest_shares": {"Zr15": 0.24, "Hf19": 0.2, "Hf10": 0.15, "Zr4": 0.08}}, {"eV": 3.33, "spin": "down", "filling": 1.0, "share_on_the_near_atoms": 0.9, "largest_shares": {"Zr15": 0.24, "Hf19": 0.21, "Hf10": 0.14, "Zr4": 0.09}}, {"eV": 4.67, "spin": "up", "filling": 1.0, "share_on_the_near_atoms": 0.86, "largest_shares": {"Zr15": 0.28, "Hf19": 0.1, "Zr4": 0.09, "Hf10": 0.09}}, {"eV": 5.85, "spin": "down", "filling": 0.0, "share_on_the_near_atoms": 0.36, "largest_shares": {"Zr15": 0.08, "Hf10": 0.06, "Hf19": 0.06, "Zr42": 0.05}}], "included_correction_for_periodic_images_eV": 0.05, "near_atoms_angstrom": {"Hf19": [1.34, 0.7, 1.28], "Zr15": [-1.68, -0.44, 0.97], "Hf10": [-0.58, 1.64, -1.31], "Zr4": [0.28, -1.75, -1.62], "O123": [-2.26, 0.59, -0.74], "O111": [1.16, 2.21, -0.25], "O118": [-1.21, -2.22, -0.27], "O216": [-0.21, 0.01, -2.58], "O64": [-0.28, 0.14, 2.65], "O87": [1.52, -1.38, 1.83], "O126": [2.15, -1.57, -0.96], "O92": [3.22, 0.57, 0.44], "O98": [-1.31, 3.18, 0.25], "O73": [0.76, 2.45, 2.34], "O71": [-1.48, -2.1, 2.38], "O88": [-2.93, 0.98, 1.91], "O240": [0.8, 2.45, -2.81], "O97": [-3.58, -1.61, 0.4], "O281": [-1.82, -2.3, -2.94], "O56": [2.7, 0.91, 3.06], "O136": [-1.83, 3.04, -2.28], "O225": [1.1, -1.79, -3.81], "O273": [0.11, -3.77, -2.25]}}, "change of HSE06's formation energy in a cell of twice the area, eV": -0.01}, {"charge": "−2", "formation_energy_eV": {"HSE06": 16.66, "HISS": 18.66, "r²SCAN": 15.21}, "in_HSE06": {"net_spin_moment_mu_B": 0, "atoms": [{"atom": "Hf19", "bonds_angstrom": {"O92": 2.108, "O111": 2.143, "O73": 2.154, "O64": 2.175, "O87": 2.19, "O56": 2.337}, "iao_charge": 1.16, "iao_charge_in_the_clean_stack": 1.53}, {"atom": "Zr15", "bonds_angstrom": {"O123": 2.079, "O88": 2.137, "O118": 2.218, "O71": 2.225, "O64": 2.269, "O97": 2.346}, "iao_charge": 1.08, "iao_charge_in_the_clean_stack": 1.62}, {"atom": "Hf10", "bonds_angstrom": {"O123": 2.052, "O216": 2.113, "O111": 2.117, "O136": 2.165, "O240": 2.263, "O98": 2.346}, "iao_charge": 1.19, "iao_charge_in_the_clean_stack": 1.59}, {"atom": "Zr4", "bonds_angstrom": {"O126": 1.999, "O216": 2.059, "O118": 2.082, "O273": 2.149, "O225": 2.366, "O281": 2.55}, "iao_charge": 1.43, "iao_charge_in_the_clean_stack": 1.66}], "distances_across_the_defect_angstrom": {"Hf19–Zr15": 3.13, "Zr15–Hf10": 3.17, "Hf19–Hf10": 3.22, "Hf10–Zr4": 3.45, "Zr15–Zr4": 3.45, "Hf19–Zr4": 3.87}, "new_bonds_angstrom": {"Al153–O255": 2.24}, "largest_move_of_a_host_atom_angstrom": {"within 5 Å": 0.31, "beyond": 0.18}, "localised_orbitals": [{"eV": 3.27, "spin": "both", "filling": 1.0, "share_on_the_near_atoms": 0.91, "largest_shares": {"Zr15": 0.24, "Hf19": 0.22, "Hf10": 0.16, "Zr4": 0.1}}, {"eV": 4.98, "spin": "both", "filling": 1.0, "share_on_the_near_atoms": 0.85, "largest_shares": {"Zr15": 0.22, "Hf10": 0.13, "Hf19": 0.13, "Zr4": 0.08}}], "included_correction_for_periodic_images_eV": 0.18, "near_atoms_angstrom": {"Hf19": [1.26, 0.7, 1.24], "Zr15": [-1.64, -0.43, 0.95], "Hf10": [-0.58, 1.61, -1.24], "Zr4": [0.28, -1.71, -1.61], "O123": [-2.29, 0.59, -0.75], "O111": [1.18, 2.25, -0.24], "O118": [-1.21, -2.24, -0.26], "O216": [-0.22, 0.03, -2.59], "O64": [-0.27, 0.12, 2.67], "O87": [1.52, -1.39, 1.84], "O126": [2.17, -1.6, -0.97], "O92": [3.2, 0.57, 0.43], "O73": [0.75, 2.47, 2.36], "O71": [-1.48, -2.11, 2.4], "O98": [-1.34, 3.3, 0.2], "O88": [-2.96, 0.95, 1.92], "O240": [0.81, 2.46, -2.81], "O97": [-3.59, -1.61, 0.39], "O281": [-1.82, -2.29, -2.93], "O56": [2.71, 0.92, 3.07], "O136": [-1.84, 3.02, -2.29], "O225": [1.11, -1.77, -3.83], "O273": [0.12, -3.75, -2.26]}}, "change of HSE06's formation energy in a cell of twice the area, eV": -0.04, "higher_forms_without_the_electronic_search": {"r²SCAN": [{"eV_higher": 0.31, "net_spin_moment_mu_B": 0, "new_bonds_angstrom": {"Hf19–O126": 2.45, "Al153–O255": 2.2}}]}}], "agreement_of_the_functionals": {"formation_energies_of_one_sign": "4 of 5"}, "run_times": ["r²SCAN relaxation in our DFT code, 15 runs (284 to 285 atoms): 151 to 720 s each on 16 vCPUs (AMD EPYC, AMD EPYC 9755, Intel Xeon).", "search of the defect's forms with the learned potential PET-MAD, 2 runs (284 atoms): 207 to 376 s each on 16 vCPUs (AMD EPYC).", "r²SCAN single point with a search for lower states in our DFT code, 6 runs (284 to 285 atoms): 299 to 1,072 s each on 16 vCPUs (AMD EPYC, Intel Xeon).", "r²SCAN rough single points on the proposed forms in our DFT code (284 atoms): 283 s on 16 vCPUs (Intel Xeon).", "relaxations with a learned potential, and not DFT, 10 runs (284 atoms): 6 to 17 s each on one shared H100.", "HSE06 relaxation in our DFT code, 4 runs (284 to 285 atoms): 565 to 905 s each on 16 vCPUs (AMD EPYC, Intel Xeon 6975P-C).", "HSE06 single point with a search for lower states in our DFT code (285 atoms): 51 s on one H200.", "HSE06 relaxation in our DFT code, 2 runs (284 atoms): 609 to 983 s each on 32 vCPUs (AMD EPYC).", "HSE06 single point with a search for lower states in our DFT code, 12 runs (284 atoms): 955 to 2,465 s each on 32 vCPUs (AMD EPYC, Intel Xeon).", "HISS single point with a search for lower states in our DFT code, 5 runs (284 atoms): 1,130 to 1,816 s each on 32 vCPUs (AMD EPYC, Intel Xeon).", "HISS single point with a search for lower states in our DFT code (285 atoms): 72 s on one H200.", "TASK single point with a search for lower states in our DFT code, 6 runs (284 to 285 atoms): 287 to 892 s each on 16 vCPUs (AMD EPYC, Intel Xeon).", "HSE06 relaxation in our DFT code, 6 runs (569 to 570 atoms): 32 to 130 s each on one H100."]}